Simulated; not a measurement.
{"material": "RuZn₃ on Si(110)", "family": "metallic compounds on silicon and germanium", "design": {"semiconductor": "Si", "face": "(110)", "contact": "RuZn3"}, "name": "RuZn₃ on Si(110)", "semiconductor": "Si", "semiconductor_face": "(110)", "contact": "RuZn3", "contact_structure": "relaxed from COD 7007706", "contact_space_group": "I4/mmm", "spin": "none, so any magnetic order is left out", "terminating_element": null, "segregated_element": null, "method": "Periodic cells of alternating semiconductor and contact, each with two interfaces and its own orientation of the contact, which takes the strain. The learned potential PET-MAD chose each cell's endings and arrangement. Our DFT code then relaxed all but the semiconductor's middle in r²SCAN (PAW, 480 eV). A barrier joins r²SCAN's Fermi level to the bulk's HSE06 band edges through the electrostatic potential in that middle, with spin–orbit coupling in the valence edge. It and the interface energy are means of the cell's two interfaces. The interface energy is against the bulk semiconductor and the strained contact, whose strain energy is the learned potential's, at the chemical potentials given, which are in the middle of any range that is left free, and against the pure element for any added atoms. That with no reservoir has each cell at the potentials that favour it least, of those that the two crystals allow. A relaxation has settled once its forces are under 0.12 eV/Å and the next step promises under 0.03 eV, or once they are under 0.35 eV/Å and two steps have gained under 0.03 eV.", "check_against_measurements": {"summary": "This method failed its comparison with measurements on such contacts. Against published barriers of 12 compound contacts on Si and Ge, half of them sputtered nitrides and most with one reading, it was 0.30 eV off (root mean square). The difference between two contacts was 0.36 eV off, which is worse than the 0.26 eV of predicting none, and had the right sign in only 7 of 18 pairs that differ by 0.2 eV or more. Three of the nitrides, including the worst miss, had an amorphous layer at the interface, which the calculation lacks, but it fails without them too. SiGe and interface energies are unchecked. So these values are this method's, and aren't known to be a real contact's.", "properties": {}}, "notes": ["every interface is clean and at 0 K; the search lets the outer 3 to 4 Å of each crystal mix, which for a reactive metal can take up most or all of the contact, as that may be only 11 Å thick", "the search is short and can miss the lowest arrangement, and the barriers have no image lowering or band bending", "the k-mesh is shifted to leave out the zone's centre, so states at a band's very edge aren't sampled; a negative barrier means that the Fermi level lies in the band, and its size is rough", "VASP supplied the band edges' small steps from the k-mesh to the true extrema, and the spin–orbit shift"], "caution": "Some of these results are doubtful; see the notes after them.", "electron_barrier_eV": 0.58, "hole_barrier_eV": 0.54, "hse06_band_gap_eV": 1.12, "interface_energy_J_per_m2": 0.48, "interface_energy_with_no_reservoir_J_per_m2": 0.68, "values_are": "means over the cells", "cells_without_a_result": 0, "barrier_standard_error_eV": 0.08, "barrier_standard_error_is": "from the 0.14 eV by which such a contact's cells usually scatter", "chemical_potentials_against_the_elements_eV": {"Si": 0.0, "Ru": -0.34, "Zn": -0.11}, "cells": [{"contact_face": "(001)", "contact_strains_percent": [2.7, -3.1], "area_angstrom2": 83.7, "formula": "Ru25Si105Zn61", "electron_barrier_eV": 0.62, "hole_barrier_eV": 0.5, "interface_energy_J_per_m2": 0.44, "rough_electron_barriers_at_the_semiconductors_upper_and_lower_faces_from_the_field_in_its_middle_eV": [0.53, 0.71], "k_mesh": [4, 4, 1], "largest_force_eV_per_angstrom": 0.072, "relaxation_settled": true, "thickest_mixed_layer_angstrom": 2.4, "contact_atoms": 86, "contact_atoms_over_3.6_angstrom_from_the_semiconductors": 43, "structure_from_the_learned_potential": {"lattice_angstrom": [[7.693, 0.0, 0.0], [0.0, 10.879, 0.0], [-0.179, 1.533, 38.583]], "species": ["Zn", "Zn", "Zn", "Zn", "Zn", "Zn", "Zn", "Zn", "Zn", "Zn", "Zn", "Zn", "Zn", "Zn", "Zn", "Zn", "Ru", "Ru", "Zn", "Zn", "Ru", "Ru", "Si", "Si", "Si", "Si", "Si", "Si", "Si", "Si", "Ru", "Ru", "Zn", "Si", "Si", "Si", "Si", "Si", "Si", "Si", "Si", "Si", "Si", "Si", "Si", "Si", "Si", "Si", "Si", "Si", "Si", "Si", "Si", "Si", "Si", "Si", "Si", "Si", "Si", "Si", "Si", "Si", "Si", "Si", "Si", "Si", "Si", "Si", "Si", "Si", "Si", "Si", "Si", "Si", "Si", "Si", "Si", "Si", "Si", "Si", "Si", "Si", "Si", "Si", "Si", "Si", "Si", "Si", "Si", "Si", "Si", "Si", "Si", "Si", "Si", "Si", "Si", "Si", "Si", "Si", "Si", "Si", "Si", "Si", "Si", "Si", "Si", "Si", "Si", "Si", "Si", "Si", "Si", "Si", "Si", "Si", "Si", "Si", "Si", "Si", "Si", "Ru", "Si", "Zn", "Zn", "Si", "Si", "Zn", "Si", "Si", "Si", "Ru", "Ru", "Si", "Si", "Ru", "Zn", "Si", "Ru", "Ru", "Ru", "Zn", "Zn", "Zn", "Zn", "Zn", "Zn", "Zn", "Zn", "Zn", "Zn", "Zn", "Zn", "Zn", "Zn", "Zn", "Zn", "Zn", "Zn", "Zn", "Zn", "Ru", "Ru", "Ru", "Ru", "Ru", "Ru", "Zn", "Zn", "Zn", "Zn", "Zn", "Zn", "Zn", "Zn", "Zn", "Zn", "Zn", "Zn", "Ru", "Ru", "Ru", "Ru", "Ru", "Ru", "Zn", "Zn", "Zn", "Zn", "Zn", "Zn"], "cartesian_positions_angstrom": [[3.857, 6.897, -15.539], [0.007, 6.83, -15.482], [1.952, 5.115, -15.394], [5.758, 5.114, -15.396], [1.919, 8.8, -15.349], [5.79, 8.8, -15.345], [3.858, 10.608, -15.283], [3.855, 3.39, -15.283], [0.009, 10.608, -15.242], [1.916, 1.555, -15.233], [5.795, 1.556, -15.232], [7.703, 3.459, -15.19], [3.851, 8.554, -13.663], [0.007, 8.494, -13.67], [3.853, 1.523, -13.457], [0.008, 1.596, -13.397], [2.012, 3.546, -13.218], [5.69, 3.546, -13.217], [1.518, 6.14, -13.084], [6.182, 6.14, -13.082], [5.818, 10.496, -13.009], [1.885, 10.493, -13.01], [3.852, 5.036, -12.709], [0.007, 4.166, -12.08], [5.711, 8.403, -11.895], [1.994, 8.4, -11.893], [5.778, 1.682, -11.744], [1.931, 1.682, -11.746], [3.852, 10.348, -11.687], [0.006, 9.958, -11.528], [3.854, 7.066, -11.438], [0.004, 7.348, -11.268], [3.854, 3.177, -11.166], [0.01, 5.284, -9.936], [3.855, 5.208, -9.843], [5.733, 6.846, -9.778], [1.975, 6.847, -9.778], [5.789, 1.324, -9.436], [1.92, 1.324, -9.437], [3.854, 0.01, -9.416], [0.008, 10.862, -9.386], [0.005, 4.19, -7.79], [5.763, 8.066, -7.725], [1.944, 8.067, -7.725], [3.851, 4.182, -7.703], [1.923, 2.832, -7.678], [5.778, 2.832, -7.678], [3.854, 9.418, -7.631], [0.008, 9.395, -7.614], [5.773, 6.789, -5.761], [5.78, 1.38, -5.791], [1.929, 6.789, -5.761], [1.921, 1.38, -5.791], [0.003, -0.014, -5.772], [0.004, 5.451, -5.786], [3.85, 0.001, -5.777], [3.85, 5.459, -5.742], [0.0, 9.519, -3.846], [0.0, 4.08, -3.846], [3.846, 9.519, -3.846], [3.846, 4.08, -3.846], [1.923, 2.72, -3.846], [1.923, 8.159, -3.846], [5.77, 2.72, -3.846], [5.77, 8.159, -3.846], [1.923, 1.36, -1.923], [1.923, 6.8, -1.923], [5.77, 1.36, -1.923], [5.77, 6.8, -1.923], [3.846, 5.44, -1.923], [3.846, 0.0, -1.923], [0.0, 5.44, -1.923], [0.0, 0.0, -1.923], [3.846, 4.08, 0.0], [3.846, 9.519, 0.0], [0.0, 4.08, 0.0], [0.0, 9.519, 0.0], [5.77, 8.159, 0.0], [5.77, 2.72, 0.0], [1.923, 8.159, 0.0], [1.923, 2.72, 0.0], [5.77, 6.8, 1.923], [5.77, 1.36, 1.923], [1.923, 6.8, 1.923], [1.923, 1.36, 1.923], [0.0, 0.0, 1.923], [0.0, 5.44, 1.923], [3.846, 0.0, 1.923], [3.846, 5.44, 1.923], [0.0, 9.519, 3.846], [0.0, 4.08, 3.846], [3.846, 9.519, 3.846], [3.846, 4.08, 3.846], [1.923, 2.72, 3.846], [1.923, 8.159, 3.846], [5.77, 2.72, 3.846], [5.77, 8.159, 3.846], [1.937, 1.38, 5.787], [1.908, 6.798, 5.768], [5.764, 1.308, 5.739], [5.764, 6.815, 5.782], [3.843, 5.448, 5.764], [3.827, -0.014, 5.78], [-0.017, 5.43, 5.779], [0.023, 0.014, 5.758], [-0.022, 4.01, 7.678], [5.765, 8.214, 7.686], [1.907, 8.183, 7.676], [5.746, 2.666, 7.641], [3.886, 4.075, 7.681], [-0.005, 9.557, 7.684], [1.938, 2.717, 7.741], [3.81, 9.545, 7.737], [1.979, 6.635, 9.416], [0.014, 5.382, 9.552], [4.012, 5.502, 9.533], [5.953, 6.93, 9.628], [7.579, 10.789, 9.691], [5.7, 1.54, 9.666], [1.911, 1.436, 9.74], [3.686, 10.681, 9.82], [5.6, 10.682, 11.244], [6.678, 8.564, 11.349], [1.641, 9.999, 11.51], [3.902, 8.718, 11.547], [2.071, 7.019, 11.685], [3.874, 4.531, 11.66], [7.689, 1.408, 11.723], [7.689, 4.53, 11.764], [5.531, 2.664, 11.735], [2.029, 2.757, 11.818], [2.004, 4.989, 13.051], [0.623, 8.117, 13.131], [3.912, 10.847, 13.158], [6.529, 6.714, 13.256], [5.728, 4.529, 13.264], [3.968, 6.795, 13.368], [7.573, 10.343, 13.539], [1.76, 0.948, 13.535], [5.55, 8.958, 13.564], [5.883, 1.217, 13.648], [3.679, 2.816, 13.776], [0.118, 3.066, 13.874], [1.777, 6.763, 15.263], [3.675, 4.926, 15.415], [3.736, 8.586, 15.481], [7.497, 5.023, 15.465], [1.699, 10.175, 15.565], [3.655, 1.075, 15.591], [5.633, 3.024, 15.554], [7.434, 8.429, 15.594], [5.504, 6.735, 15.588], [1.852, 3.05, 15.588], [7.61, 1.191, 15.66], [5.654, 10.347, 15.73], [1.762, 1.221, 17.466], [1.747, 8.411, 17.406], [1.766, 4.95, 17.338], [5.606, 1.262, 17.46], [5.604, 8.501, 17.508], [5.582, 4.842, 17.395], [3.627, 10.254, 17.621], [3.703, 6.69, 17.569], [3.656, 3.078, 17.538], [7.564, 10.269, 17.664], [7.479, 6.644, 17.591], [7.573, 3.112, 17.54], [7.531, 1.291, 19.394], [7.528, 8.463, 19.456], [7.529, 4.826, 19.389], [3.678, 1.269, 19.378], [3.67, 8.476, 19.458], [3.675, 4.84, 19.367], [1.761, 3.07, 19.392], [1.757, 10.308, 19.449], [1.752, 6.651, 19.385], [5.607, 3.06, 19.386], [5.596, 10.328, 19.417], [5.595, 6.643, 19.412], [7.527, 3.068, 21.274], [7.515, 10.375, 21.222], [7.529, 6.578, 21.202], [3.682, 3.052, 21.243], [3.688, 10.391, 21.227], [3.67, 6.599, 21.205], [1.747, 1.289, 21.386], [1.738, 8.483, 21.34], [1.758, 4.818, 21.378], [5.612, 1.294, 21.382], [5.614, 8.482, 21.332], [5.599, 4.819, 21.379]]}, "structure_relaxed_in_r2scan": {"lattice_angstrom": [[7.693, 0.0, 0.0], [0.0, 10.879, 0.0], [-0.154, 1.529, 38.634]], "species": ["Zn", "Zn", "Zn", "Zn", "Zn", "Zn", "Zn", "Zn", "Zn", "Zn", "Zn", "Zn", "Zn", "Zn", "Zn", "Zn", "Ru", "Ru", "Zn", "Zn", "Ru", "Ru", "Si", "Si", "Si", "Si", "Si", "Si", "Si", "Si", "Ru", "Ru", "Zn", "Si", "Si", "Si", "Si", "Si", "Si", "Si", "Si", "Si", "Si", "Si", "Si", "Si", "Si", "Si", "Si", "Si", "Si", "Si", "Si", "Si", "Si", "Si", "Si", "Si", "Si", "Si", "Si", "Si", "Si", "Si", "Si", "Si", "Si", "Si", "Si", "Si", "Si", "Si", "Si", "Si", "Si", "Si", "Si", "Si", "Si", "Si", "Si", "Si", "Si", "Si", "Si", "Si", "Si", "Si", "Si", "Si", "Si", "Si", "Si", "Si", "Si", "Si", "Si", "Si", "Si", "Si", "Si", "Si", "Si", "Si", "Si", "Si", "Si", "Si", "Si", "Si", "Si", "Si", "Si", "Si", "Si", "Si", "Si", "Si", "Si", "Si", "Si", "Ru", "Si", "Zn", "Zn", "Si", "Si", "Zn", "Si", "Si", "Si", "Ru", "Ru", "Si", "Si", "Ru", "Zn", "Si", "Ru", "Ru", "Ru", "Zn", "Zn", "Zn", "Zn", "Zn", "Zn", "Zn", "Zn", "Zn", "Zn", "Zn", "Zn", "Zn", "Zn", "Zn", "Zn", "Zn", "Zn", "Zn", "Zn", "Ru", "Ru", "Ru", "Ru", "Ru", "Ru", "Zn", "Zn", "Zn", "Zn", "Zn", "Zn", "Zn", "Zn", "Zn", "Zn", "Zn", "Zn", "Ru", "Ru", "Ru", "Ru", "Ru", "Ru", "Zn", "Zn", "Zn", "Zn", "Zn", "Zn"], "cartesian_positions_angstrom": [[3.848, 6.874, -15.573], [0.006, 6.805, -15.519], [1.954, 5.115, -15.411], [5.745, 5.121, -15.413], [1.917, 8.748, -15.393], [5.786, 8.739, -15.387], [3.857, 10.588, -15.321], [3.852, 3.388, -15.308], [0.006, 10.575, -15.282], [1.928, 1.553, -15.267], [5.779, 1.557, -15.268], [7.695, 3.467, -15.223], [3.845, 8.545, -13.709], [0.005, 8.482, -13.695], [3.85, 1.467, -13.444], [0.006, 1.56, -13.474], [2.022, 3.477, -13.272], [5.682, 3.472, -13.269], [1.555, 6.046, -13.028], [6.144, 6.042, -13.023], [5.818, 10.468, -13.029], [1.88, 10.466, -13.027], [3.849, 4.936, -12.626], [0.007, 4.131, -12.078], [5.728, 8.377, -11.91], [1.969, 8.377, -11.905], [5.807, 1.666, -11.761], [1.893, 1.668, -11.757], [3.848, 10.159, -11.657], [0.002, 9.933, -11.528], [3.848, 7.087, -11.445], [0.001, 7.296, -11.317], [3.847, 3.11, -11.122], [0.007, 5.231, -9.96], [3.854, 5.206, -9.883], [5.761, 6.817, -9.781], [1.938, 6.816, -9.78], [5.778, 1.325, -9.441], [1.911, 1.324, -9.44], [3.845, -0.012, -9.422], [-0.001, 10.851, -9.384], [0.0, 4.202, -7.785], [5.761, 8.034, -7.734], [1.934, 8.035, -7.735], [3.847, 4.213, -7.72], [1.926, 2.846, -7.685], [5.768, 2.846, -7.685], [3.847, 9.394, -7.642], [0.0, 9.375, -7.621], [5.77, 6.786, -5.752], [5.773, 1.382, -5.799], [1.923, 6.786, -5.752], [1.92, 1.382, -5.799], [0.0, -0.015, -5.784], [0.0, 5.448, -5.777], [3.847, -0.007, -5.79], [3.846, 5.459, -5.74], [0.0, 9.519, -3.846], [0.0, 4.08, -3.846], [3.846, 9.519, -3.846], [3.846, 4.08, -3.846], [1.923, 2.72, -3.846], [1.923, 8.159, -3.846], [5.77, 2.72, -3.846], [5.77, 8.159, -3.846], [1.923, 1.36, -1.923], [1.923, 6.8, -1.923], [5.77, 1.36, -1.923], [5.77, 6.8, -1.923], [3.846, 5.44, -1.923], [3.846, 0.0, -1.923], [0.0, 5.44, -1.923], [0.0, 0.0, -1.923], [3.846, 4.08, 0.0], [3.846, 9.519, 0.0], [0.0, 4.08, 0.0], [0.0, 9.519, 0.0], [5.77, 8.159, 0.0], [5.77, 2.72, 0.0], [1.923, 8.159, 0.0], [1.923, 2.72, 0.0], [5.77, 6.8, 1.923], [5.77, 1.36, 1.923], [1.923, 6.8, 1.923], [1.923, 1.36, 1.923], [0.0, 0.0, 1.923], [0.0, 5.44, 1.923], [3.846, 0.0, 1.923], [3.846, 5.44, 1.923], [0.0, 9.519, 3.846], [0.0, 4.08, 3.846], [3.846, 9.519, 3.846], [3.846, 4.08, 3.846], [1.923, 2.72, 3.846], [1.923, 8.159, 3.846], [5.77, 2.72, 3.846], [5.77, 8.159, 3.846], [1.926, 1.387, 5.783], [1.904, 6.806, 5.772], [5.767, 1.31, 5.737], [5.764, 6.815, 5.779], [3.836, 5.454, 5.756], [3.822, -0.002, 5.771], [-0.014, 5.424, 5.811], [0.022, 0.012, 5.752], [-0.042, 4.028, 7.749], [5.748, 8.232, 7.665], [1.913, 8.198, 7.678], [5.738, 2.676, 7.626], [3.872, 4.054, 7.643], [-0.007, 9.562, 7.675], [1.916, 2.715, 7.741], [3.81, 9.586, 7.738], [1.952, 6.613, 9.384], [-0.041, 5.413, 9.655], [3.991, 5.472, 9.481], [5.878, 6.947, 9.604], [7.557, 10.789, 9.684], [5.83, 1.619, 9.7], [1.897, 1.437, 9.744], [3.718, 10.741, 9.817], [5.568, 10.644, 11.211], [6.611, 8.535, 11.323], [1.647, 9.893, 11.67], [3.938, 8.677, 11.466], [2.124, 7.034, 11.63], [3.862, 4.485, 11.601], [7.718, 1.255, 11.735], [7.669, 5.228, 12.09], [5.492, 2.621, 11.771], [2.181, 2.66, 11.857], [2.1, 4.978, 13.09], [0.468, 7.842, 13.017], [3.94, 10.887, 13.151], [6.147, 6.766, 13.274], [5.577, 4.547, 13.286], [3.669, 7.045, 13.568], [7.657, 10.206, 13.628], [1.789, 0.947, 13.533], [5.51, 9.021, 13.545], [5.951, 1.182, 13.626], [3.71, 2.789, 13.861], [0.12, 3.152, 13.634], [1.762, 6.718, 15.354], [3.69, 4.868, 15.462], [3.778, 8.583, 15.612], [7.552, 4.933, 15.504], [1.736, 10.219, 15.632], [3.669, 1.082, 15.635], [5.709, 3.01, 15.542], [7.48, 8.392, 15.576], [5.555, 6.633, 15.679], [1.803, 3.03, 15.563], [7.634, 1.227, 15.631], [5.698, 10.352, 15.738], [1.776, 1.216, 17.497], [1.777, 8.401, 17.403], [1.778, 4.903, 17.364], [5.632, 1.27, 17.472], [5.634, 8.486, 17.511], [5.626, 4.76, 17.437], [3.681, 10.285, 17.642], [3.754, 6.604, 17.582], [3.656, 3.059, 17.572], [7.569, 10.274, 17.68], [7.49, 6.617, 17.588], [7.608, 3.051, 17.595], [7.551, 1.255, 19.439], [7.553, 8.45, 19.442], [7.552, 4.804, 19.416], [3.702, 1.251, 19.417], [3.69, 8.454, 19.426], [3.696, 4.815, 19.409], [1.783, 3.045, 19.455], [1.78, 10.284, 19.459], [1.773, 6.629, 19.364], [5.629, 3.032, 19.426], [5.621, 10.306, 19.448], [5.617, 6.621, 19.429], [7.527, 3.036, 21.299], [7.539, 10.337, 21.257], [7.572, 6.582, 21.198], [3.722, 3.023, 21.269], [3.706, 10.342, 21.251], [3.664, 6.611, 21.205], [1.769, 1.263, 21.434], [1.759, 8.464, 21.34], [1.778, 4.798, 21.422], [5.63, 1.251, 21.431], [5.633, 8.449, 21.34], [5.619, 4.831, 21.421]]}}, {"contact_face": "(001)", "contact_strains_percent": [2.7, -3.1], "area_angstrom2": 83.7, "formula": "Ru27Si105Zn60", "electron_barrier_eV": 0.48, "hole_barrier_eV": 0.64, "interface_energy_J_per_m2": 0.4, "k_mesh": [6, 2, 1], "largest_force_eV_per_angstrom": 0.203, "relaxation_settled": true, "thickest_mixed_layer_angstrom": 0.9, "contact_atoms": 87, "contact_atoms_over_3.6_angstrom_from_the_semiconductors": 58, "structure_from_the_learned_potential": {"lattice_angstrom": [[0.0, 5.44, 0.0], [-15.386, 0.0, 0.0], [0.209, -0.036, 38.799]], "species": ["Zn", "Zn", "Zn", "Zn", "Zn", "Zn", "Zn", "Zn", "Zn", "Zn", "Zn", "Zn", "Zn", "Zn", "Zn", "Zn", "Ru", "Zn", "Ru", "Zn", "Ru", "Ru", "Ru", "Ru", "Si", "Si", "Si", "Si", "Si", "Si", "Si", "Si", "Si", "Ru", "Si", "Si", "Si", "Si", "Si", "Si", "Si", "Si", "Si", "Si", "Si", "Si", "Si", "Si", "Si", "Si", "Si", "Si", "Si", "Si", "Si", "Si", "Si", "Si", "Si", "Si", "Si", "Si", "Si", "Si", "Si", "Si", "Si", "Si", "Si", "Si", "Si", "Si", "Si", "Si", "Si", "Si", "Si", "Si", "Si", "Si", "Si", "Si", "Si", "Si", "Si", "Si", "Si", "Si", "Si", "Si", "Si", "Si", "Si", "Si", "Si", "Si", "Si", "Si", "Si", "Si", "Si", "Si", "Si", "Si", "Si", "Si", "Si", "Si", "Si", "Si", "Si", "Si", "Si", "Si", "Si", "Si", "Si", "Si", "Si", "Si", "Si", "Si", "Ru", "Ru", "Si", "Si", "Si", "Si", "Si", "Si", "Si", "Si", "Ru", "Ru", "Ru", "Ru", "Zn", "Zn", "Ru", "Ru", "Zn", "Zn", "Zn", "Zn", "Zn", "Zn", "Zn", "Zn", "Zn", "Zn", "Zn", "Zn", "Zn", "Zn", "Zn", "Zn", "Zn", "Zn", "Zn", "Zn", "Zn", "Zn", "Ru", "Ru", "Ru", "Ru", "Ru", "Ru", "Zn", "Zn", "Zn", "Zn", "Zn", "Zn", "Zn", "Zn", "Zn", "Zn", "Zn", "Zn", "Ru", "Ru", "Ru", "Ru", "Ru", "Ru", "Zn", "Zn", "Zn", "Zn", "Zn", "Zn"], "cartesian_positions_angstrom": [[-8.562, 1.465, -15.735], [-3.458, 1.743, -15.626], [-13.67, 4.687, -15.566], [-5.991, 4.34, -15.555], [-8.569, 4.217, -15.563], [-6.004, 1.644, -15.543], [-3.423, 4.502, -15.46], [-11.178, 1.415, -15.459], [-0.91, 4.894, -15.439], [-0.892, 2.136, -15.422], [-11.142, 4.154, -15.426], [-13.684, 1.902, -15.38], [-9.59, 2.528, -13.773], [-14.755, 3.543, -13.675], [-7.484, 0.428, -13.695], [-4.424, 2.812, -13.521], [-7.1, 3.226, -13.437], [-12.677, 0.154, -13.333], [-4.906, 0.102, -13.408], [-2.479, 1.045, -13.333], [-15.236, 0.76, -13.284], [-9.945, 5.187, -13.285], [-12.181, 2.923, -13.168], [-2.025, 3.826, -13.161], [-6.053, 1.617, -11.953], [-10.826, 1.486, -11.891], [-13.878, 2.072, -11.721], [-0.947, 2.274, -11.697], [-8.569, 3.974, -11.695], [-3.588, 4.581, -11.649], [-5.969, 4.244, -11.644], [-0.359, 4.658, -11.616], [-11.203, 4.223, -11.54], [-8.47, 1.568, -11.473], [-7.484, 5.38, -9.915], [-5.617, 1.391, -9.648], [-13.506, 1.234, -9.566], [-1.72, 1.465, -9.579], [-9.794, 1.408, -9.599], [-3.639, 0.129, -9.553], [-11.565, 5.346, -9.525], [-0.017, 5.347, -9.419], [-7.71, 4.154, -7.844], [-13.456, 2.651, -7.673], [-5.767, 2.805, -7.773], [-3.802, 4.128, -7.702], [-9.612, 2.754, -7.699], [-1.913, 2.742, -7.637], [-11.566, 4.022, -7.611], [-15.364, 4.001, -7.568], [-13.451, 1.337, -5.739], [-9.595, 1.369, -5.785], [-5.778, 1.407, -5.823], [-1.931, 1.342, -5.754], [-11.526, 0.004, -5.748], [-7.68, -0.0, -5.829], [-3.866, 0.015, -5.762], [0.008, 0.006, -5.732], [-11.539, 4.08, -3.846], [-7.693, 4.08, -3.846], [-3.846, 4.08, -3.846], [0.0, 4.08, -3.846], [-9.616, 2.72, -3.846], [-5.77, 2.72, -3.846], [-1.923, 2.72, -3.846], [-13.462, 2.72, -3.846], [-9.616, 1.36, -1.923], [-5.77, 1.36, -1.923], [-1.923, 1.36, -1.923], [-13.462, 1.36, -1.923], [-7.693, 0.0, -1.923], [-3.846, 0.0, -1.923], [0.0, 0.0, -1.923], [-11.539, 0.0, -1.923], [-7.693, 4.08, 0.0], [-3.846, 4.08, 0.0], [0.0, 4.08, 0.0], [-11.539, 4.08, 0.0], [-5.77, 2.72, 0.0], [-1.923, 2.72, 0.0], [-13.462, 2.72, 0.0], [-9.616, 2.72, 0.0], [-5.77, 1.36, 1.923], [-1.923, 1.36, 1.923], [-13.462, 1.36, 1.923], [-9.616, 1.36, 1.923], [-3.846, 0.0, 1.923], [0.0, 0.0, 1.923], [-11.539, 0.0, 1.923], [-7.693, 0.0, 1.923], [-3.846, 4.08, 3.846], [0.0, 4.08, 3.846], [-11.539, 4.08, 3.846], [-7.693, 4.08, 3.846], [-1.923, 2.72, 3.846], [-13.462, 2.72, 3.846], [-9.616, 2.72, 3.846], [-5.77, 2.72, 3.846], [-1.946, 1.348, 5.762], [-13.465, 1.345, 5.757], [-9.61, 1.348, 5.758], [-5.766, 1.404, 5.822], [-0.005, -0.001, 5.753], [-11.545, -0.005, 5.753], [-7.674, 0.017, 5.776], [-3.872, 0.006, 5.779], [-15.397, 3.999, 7.61], [-11.553, 4.016, 7.624], [-9.608, 2.737, 7.652], [-1.957, 2.74, 7.655], [-7.683, 4.101, 7.704], [-3.848, 4.143, 7.745], [-13.468, 2.655, 7.71], [-5.764, 2.75, 7.8], [-0.097, 5.353, 9.47], [-9.607, 1.347, 9.517], [-11.484, 5.346, 9.536], [-13.498, 1.169, 9.562], [-1.87, 1.462, 9.61], [-3.872, 0.011, 9.727], [-7.689, 5.278, 9.72], [-5.799, 1.47, 9.816], [-8.002, 1.582, 11.368], [-3.547, 1.876, 11.392], [-10.989, 4.196, 11.51], [-0.369, 4.588, 11.654], [-8.178, 3.968, 11.667], [-0.872, 2.138, 11.746], [-10.464, 1.483, 11.787], [-3.718, 4.253, 11.761], [-13.665, 1.893, 11.764], [-5.75, 1.717, 12.25], [-11.922, 2.817, 13.09], [-9.712, 5.155, 13.204], [-1.872, 3.669, 13.252], [-15.041, 0.65, 13.292], [-12.442, 0.064, 13.312], [-2.219, 0.851, 13.45], [-4.591, 0.07, 13.568], [-6.985, 3.197, 13.59], [-7.205, 0.315, 13.604], [-14.522, 3.473, 13.578], [-9.381, 2.492, 13.712], [-4.352, 2.9, 13.828], [-10.95, 4.097, 15.371], [-13.461, 1.856, 15.345], [-10.95, 1.356, 15.423], [-0.661, 2.092, 15.428], [-0.704, 4.811, 15.462], [-8.39, 4.235, 15.568], [-3.201, 4.45, 15.569], [-5.79, 1.613, 15.586], [-13.497, 4.637, 15.537], [-5.807, 4.366, 15.606], [-3.208, 1.666, 15.661], [-8.322, 1.475, 15.664], [-12.235, 2.991, 17.352], [-9.683, 0.034, 17.401], [-1.92, 3.253, 17.427], [-14.763, 0.691, 17.364], [-7.086, 2.945, 17.441], [-4.507, 0.255, 17.455], [-9.696, 2.742, 17.559], [-7.089, 0.218, 17.639], [-14.761, 3.411, 17.532], [-12.226, 0.273, 17.528], [-4.488, 2.974, 17.623], [-1.92, 0.54, 17.612], [-13.49, 1.848, 19.389], [-10.965, 4.228, 19.379], [-3.2, 1.773, 19.422], [-0.632, 4.694, 19.418], [-8.4, 1.484, 19.406], [-5.785, 4.297, 19.393], [-13.491, 4.556, 19.399], [-10.965, 1.506, 19.382], [-3.198, 4.492, 19.421], [-0.634, 1.996, 19.412], [-8.401, 4.177, 19.385], [-5.787, 1.59, 19.417], [-14.763, 3.402, 21.273], [-12.216, 0.289, 21.241], [-4.502, 2.998, 21.213], [-1.919, 0.575, 21.234], [-9.703, 2.75, 21.214], [-7.078, 0.158, 21.164], [-12.236, 3.002, 21.414], [-9.68, 0.015, 21.361], [-1.934, 3.294, 21.419], [-14.757, 0.684, 21.425], [-7.09, 2.91, 21.342], [-4.504, 0.258, 21.384]]}, "structure_relaxed_in_r2scan": {"lattice_angstrom": [[0.0, 5.44, 0.0], [-15.386, 0.0, 0.0], [0.188, -0.044, 38.809]], "species": ["Zn", "Zn", "Zn", "Zn", "Zn", "Zn", "Zn", "Zn", "Zn", "Zn", "Zn", "Zn", "Zn", "Zn", "Zn", "Zn", "Ru", "Zn", "Ru", "Zn", "Ru", "Ru", "Ru", "Ru", "Si", "Si", "Si", "Si", "Si", "Si", "Si", "Si", "Si", "Ru", "Si", "Si", "Si", "Si", "Si", "Si", "Si", "Si", "Si", "Si", "Si", "Si", "Si", "Si", "Si", "Si", "Si", "Si", "Si", "Si", "Si", "Si", "Si", "Si", "Si", "Si", "Si", "Si", "Si", "Si", "Si", "Si", "Si", "Si", "Si", "Si", "Si", "Si", "Si", "Si", "Si", "Si", "Si", "Si", "Si", "Si", "Si", "Si", "Si", "Si", "Si", "Si", "Si", "Si", "Si", "Si", "Si", "Si", "Si", "Si", "Si", "Si", "Si", "Si", "Si", "Si", "Si", "Si", "Si", "Si", "Si", "Si", "Si", "Si", "Si", "Si", "Si", "Si", "Si", "Si", "Si", "Si", "Si", "Si", "Si", "Si", "Si", "Si", "Ru", "Ru", "Si", "Si", "Si", "Si", "Si", "Si", "Si", "Si", "Ru", "Ru", "Ru", "Ru", "Zn", "Zn", "Ru", "Ru", "Zn", "Zn", "Zn", "Zn", "Zn", "Zn", "Zn", "Zn", "Zn", "Zn", "Zn", "Zn", "Zn", "Zn", "Zn", "Zn", "Zn", "Zn", "Zn", "Zn", "Zn", "Zn", "Ru", "Ru", "Ru", "Ru", "Ru", "Ru", "Zn", "Zn", "Zn", "Zn", "Zn", "Zn", "Zn", "Zn", "Zn", "Zn", "Zn", "Zn", "Ru", "Ru", "Ru", "Ru", "Ru", "Ru", "Zn", "Zn", "Zn", "Zn", "Zn", "Zn"], "cartesian_positions_angstrom": [[-8.538, 1.508, -15.73], [-3.441, 1.762, -15.661], [-13.655, 4.656, -15.594], [-5.967, 4.347, -15.56], [-8.538, 4.262, -15.565], [-5.985, 1.648, -15.55], [-3.402, 4.52, -15.46], [-11.136, 1.442, -15.478], [-0.88, 4.854, -15.444], [-0.855, 2.095, -15.458], [-11.116, 4.18, -15.454], [-13.659, 1.873, -15.404], [-9.576, 2.6, -13.771], [-14.736, 3.524, -13.718], [-7.464, 0.438, -13.693], [-4.392, 2.799, -13.574], [-7.1, 3.239, -13.416], [-12.65, 0.146, -13.379], [-4.887, 0.072, -13.39], [-2.422, 1.001, -13.424], [-15.181, 0.768, -13.253], [-9.961, 5.302, -13.327], [-12.169, 2.915, -13.157], [-1.962, 3.771, -13.182], [-6.004, 1.644, -12.013], [-10.781, 1.516, -11.849], [-13.862, 2.112, -11.71], [-0.94, 2.244, -11.701], [-8.592, 4.066, -11.738], [-3.501, 4.621, -11.719], [-5.962, 4.248, -11.651], [-0.297, 4.604, -11.633], [-11.149, 4.244, -11.575], [-8.398, 1.585, -11.433], [-7.503, 5.298, -9.875], [-5.709, 1.4, -9.664], [-13.519, 1.238, -9.554], [-1.759, 1.472, -9.578], [-9.743, 1.314, -9.552], [-3.699, 0.13, -9.597], [-11.575, 5.329, -9.536], [-0.048, 5.352, -9.428], [-7.734, 4.128, -7.805], [-13.485, 2.638, -7.66], [-5.785, 2.795, -7.769], [-3.831, 4.139, -7.719], [-9.638, 2.73, -7.696], [-1.935, 2.755, -7.641], [-11.593, 4.003, -7.621], [-15.38, 4.008, -7.57], [-13.463, 1.329, -5.732], [-9.609, 1.359, -5.776], [-5.78, 1.403, -5.82], [-1.946, 1.348, -5.761], [-11.539, -0.008, -5.757], [-7.687, 0.004, -5.818], [-3.874, 0.011, -5.769], [-0.006, 0.008, -5.732], [-11.539, 4.08, -3.846], [-7.693, 4.08, -3.846], [-3.846, 4.08, -3.846], [0.0, 4.08, -3.846], [-9.616, 2.72, -3.846], [-5.77, 2.72, -3.846], [-1.923, 2.72, -3.846], [-13.462, 2.72, -3.846], [-9.616, 1.36, -1.923], [-5.77, 1.36, -1.923], [-1.923, 1.36, -1.923], [-13.462, 1.36, -1.923], [-7.693, 0.0, -1.923], [-3.846, 0.0, -1.923], [0.0, 0.0, -1.923], [-11.539, 0.0, -1.923], [-7.693, 4.08, 0.0], [-3.846, 4.08, 0.0], [0.0, 4.08, 0.0], [-11.539, 4.08, 0.0], [-5.77, 2.72, 0.0], [-1.923, 2.72, 0.0], [-13.462, 2.72, 0.0], [-9.616, 2.72, 0.0], [-5.77, 1.36, 1.923], [-1.923, 1.36, 1.923], [-13.462, 1.36, 1.923], [-9.616, 1.36, 1.923], [-3.846, 0.0, 1.923], [0.0, 0.0, 1.923], [-11.539, 0.0, 1.923], [-7.693, 0.0, 1.923], [-3.846, 4.08, 3.846], [0.0, 4.08, 3.846], [-11.539, 4.08, 3.846], [-7.693, 4.08, 3.846], [-1.923, 2.72, 3.846], [-13.462, 2.72, 3.846], [-9.616, 2.72, 3.846], [-5.77, 2.72, 3.846], [-1.943, 1.348, 5.762], [-13.459, 1.34, 5.748], [-9.606, 1.354, 5.768], [-5.766, 1.397, 5.817], [-0.0, 0.001, 5.75], [-11.538, -0.008, 5.761], [-7.675, 0.012, 5.785], [-3.868, 0.004, 5.782], [-15.382, 4.008, 7.605], [-11.559, 4.019, 7.64], [-9.61, 2.738, 7.674], [-1.941, 2.742, 7.657], [-7.684, 4.1, 7.722], [-3.856, 4.119, 7.736], [-13.464, 2.647, 7.69], [-5.769, 2.737, 7.798], [-0.052, 5.351, 9.48], [-9.607, 1.319, 9.518], [-11.497, 5.35, 9.555], [-13.482, 1.207, 9.561], [-1.841, 1.429, 9.575], [-3.802, 0.016, 9.7], [-7.668, 5.324, 9.722], [-5.756, 1.473, 9.81], [-8.041, 1.572, 11.383], [-3.56, 1.858, 11.356], [-10.957, 4.21, 11.544], [-0.231, 4.49, 11.647], [-8.198, 4.012, 11.687], [-0.901, 2.112, 11.702], [-10.486, 1.54, 11.791], [-3.669, 4.247, 11.758], [-13.755, 2.098, 11.703], [-5.767, 1.732, 12.225], [-11.974, 2.851, 13.105], [-9.731, 5.243, 13.239], [-1.856, 3.608, 13.233], [-15.028, 0.7, 13.246], [-12.449, 0.108, 13.328], [-2.206, 0.808, 13.427], [-4.592, 0.077, 13.523], [-7.003, 3.202, 13.558], [-7.198, 0.322, 13.616], [-14.559, 3.486, 13.672], [-9.408, 2.568, 13.734], [-4.353, 2.892, 13.799], [-10.933, 4.148, 15.391], [-13.47, 1.828, 15.366], [-10.936, 1.407, 15.44], [-0.677, 2.027, 15.442], [-0.709, 4.771, 15.433], [-8.368, 4.255, 15.568], [-3.212, 4.444, 15.54], [-5.795, 1.614, 15.597], [-13.48, 4.612, 15.553], [-5.795, 4.356, 15.576], [-3.243, 1.655, 15.656], [-8.317, 1.506, 15.665], [-12.237, 3.0, 17.354], [-9.673, 0.058, 17.406], [-1.93, 3.236, 17.412], [-14.755, 0.666, 17.379], [-7.08, 2.974, 17.446], [-4.504, 0.229, 17.452], [-9.699, 2.769, 17.539], [-7.092, 0.258, 17.635], [-14.772, 3.387, 17.499], [-12.218, 0.288, 17.484], [-4.484, 2.947, 17.63], [-1.909, 0.519, 17.56], [-13.491, 1.849, 19.381], [-10.968, 4.238, 19.379], [-3.188, 1.732, 19.418], [-0.641, 4.675, 19.412], [-8.404, 1.52, 19.406], [-5.784, 4.307, 19.399], [-13.494, 4.558, 19.388], [-10.97, 1.512, 19.387], [-3.195, 4.469, 19.416], [-0.634, 1.979, 19.404], [-8.404, 4.208, 19.39], [-5.784, 1.596, 19.417], [-14.77, 3.394, 21.302], [-12.216, 0.282, 21.284], [-4.497, 2.96, 21.224], [-1.908, 0.562, 21.278], [-9.705, 2.768, 21.248], [-7.082, 0.212, 21.182], [-12.241, 2.989, 21.405], [-9.674, 0.034, 21.362], [-1.936, 3.289, 21.413], [-14.748, 0.674, 21.4], [-7.087, 2.949, 21.348], [-4.499, 0.228, 21.38]]}}, {"contact_face": "(101)", "contact_strains_percent": [-2.6, -3.1], "area_angstrom2": 83.7, "formula": "Ru27Si104Zn60", "electron_barrier_eV": 0.63, "hole_barrier_eV": 0.49, "interface_energy_J_per_m2": 0.6, "rough_electron_barriers_at_the_semiconductors_upper_and_lower_faces_from_the_field_in_its_middle_eV": [0.54, 0.73], "k_mesh": [4, 4, 1], "largest_force_eV_per_angstrom": 0.033, "relaxation_settled": true, "thickest_mixed_layer_angstrom": 2.2, "contact_atoms": 87, "contact_atoms_over_3.6_angstrom_from_the_semiconductors": 50, "structure_from_the_learned_potential": {"lattice_angstrom": [[7.693, 5.44, 0.0], [-7.693, 5.44, 0.0], [4.34, -0.571, 38.294]], "species": ["Zn", "Zn", "Zn", "Zn", "Zn", "Zn", "Zn", "Zn", "Zn", "Zn", "Zn", "Zn", "Zn", "Zn", "Zn", "Ru", "Ru", "Zn", "Zn", "Ru", "Zn", "Ru", "Ru", "Si", "Ru", "Si", "Si", "Si", "Si", "Ru", "Si", "Si", "Si", "Si", "Si", "Si", "Si", "Si", "Si", "Si", "Si", "Si", "Si", "Si", "Si", "Si", "Si", "Si", "Si", "Si", "Si", "Si", "Si", "Si", "Si", "Si", "Si", "Si", "Si", "Si", "Si", "Si", "Si", "Si", "Si", "Si", "Si", "Si", "Si", "Si", "Si", "Si", "Si", "Si", "Si", "Si", "Si", "Si", "Si", "Si", "Si", "Si", "Si", "Si", "Si", "Si", "Si", "Si", "Si", "Si", "Si", "Si", "Si", "Si", "Si", "Si", "Si", "Si", "Si", "Si", "Si", "Si", "Si", "Si", "Si", "Si", "Si", "Si", "Si", "Si", "Si", "Si", "Si", "Si", "Si", "Si", "Si", "Si", "Si", "Si", "Si", "Zn", "Si", "Ru", "Ru", "Ru", "Zn", "Si", "Si", "Si", "Si", "Si", "Zn", "Si", "Si", "Ru", "Ru", "Zn", "Zn", "Zn", "Ru", "Ru", "Ru", "Zn", "Zn", "Zn", "Zn", "Zn", "Zn", "Zn", "Zn", "Zn", "Zn", "Zn", "Zn", "Zn", "Zn", "Zn", "Ru", "Ru", "Ru", "Zn", "Zn", "Zn", "Ru", "Ru", "Ru", "Zn", "Zn", "Zn", "Zn", "Zn", "Zn", "Zn", "Zn", "Zn", "Zn", "Zn", "Zn", "Zn", "Zn", "Zn", "Ru", "Ru", "Ru", "Zn", "Zn", "Zn", "Ru", "Ru", "Ru"], "cartesian_positions_angstrom": [[4.678, 7.222, -16.138], [-2.901, 5.431, -16.131], [4.8, 3.54, -16.13], [-1.219, 3.655, -15.655], [6.506, 5.315, -15.659], [-1.08, 7.234, -15.568], [0.662, 1.766, -15.312], [0.628, 9.085, -15.114], [0.608, 5.285, -15.053], [2.628, 3.358, -14.683], [-5.084, 5.608, -14.633], [2.483, 7.193, -14.57], [4.372, 5.456, -14.267], [-3.133, 7.162, -14.252], [-3.43, 3.528, -14.15], [-1.497, 1.81, -13.997], [-1.319, 9.148, -13.274], [0.244, 7.094, -13.088], [0.54, 3.008, -13.096], [-1.504, 4.946, -13.04], [0.379, 0.444, -13.09], [1.924, 9.266, -12.938], [2.0, 5.112, -12.914], [4.153, 3.818, -12.416], [-4.841, 7.261, -12.264], [-3.826, 4.964, -11.981], [-2.182, 7.126, -11.95], [-1.768, 2.778, -11.894], [2.595, 7.294, -11.737], [4.609, 6.093, -11.702], [0.148, 9.485, -11.482], [0.122, 4.843, -11.392], [2.148, 3.628, -10.874], [-1.819, 1.431, -9.853], [-5.653, 6.776, -9.813], [3.54, 5.24, -9.74], [-3.792, 5.378, -9.621], [-7.625, 5.469, -9.604], [-2.004, 6.865, -9.578], [1.864, 6.866, -9.49], [-0.083, 5.637, -9.288], [1.963, 2.689, -7.787], [-1.937, 2.651, -7.79], [-1.932, 8.251, -7.699], [0.017, 9.581, -7.66], [3.842, 4.122, -7.692], [-3.812, 4.061, -7.686], [1.939, 8.226, -7.624], [0.002, 4.005, -7.647], [1.91, 6.798, -5.758], [-1.911, 6.822, -5.796], [-1.929, 1.363, -5.796], [1.944, 1.371, -5.805], [-3.822, 5.444, -5.778], [0.006, 0.031, -5.744], [-0.009, 5.42, -5.76], [3.836, 5.453, -5.764], [-3.846, 4.08, -3.846], [0.0, 9.519, -3.846], [0.0, 4.08, -3.846], [3.846, 4.08, -3.846], [-1.923, 8.159, -3.846], [1.923, 2.72, -3.846], [1.923, 8.159, -3.846], [-1.923, 2.72, -3.846], [-1.923, 6.8, -1.923], [1.923, 1.36, -1.923], [1.923, 6.8, -1.923], [-1.923, 1.36, -1.923], [-7.693, 5.44, -1.923], [3.846, 5.44, -1.923], [-3.846, 5.44, -1.923], [0.0, 5.44, -1.923], [0.0, 9.519, 0.0], [3.846, 4.08, 0.0], [-3.846, 4.08, 0.0], [0.0, 4.08, 0.0], [1.923, 2.72, 0.0], [-1.923, 2.72, 0.0], [-1.923, 8.159, 0.0], [1.923, 8.159, 0.0], [1.923, 1.36, 1.923], [-1.923, 1.36, 1.923], [-1.923, 6.8, 1.923], [1.923, 6.8, 1.923], [3.846, 5.44, 1.923], [0.0, 5.44, 1.923], [-7.693, 5.44, 1.923], [-3.846, 5.44, 1.923], [3.846, 4.08, 3.846], [0.0, 4.08, 3.846], [0.0, 9.519, 3.846], [-3.846, 4.08, 3.846], [-1.923, 2.72, 3.846], [1.923, 8.159, 3.846], [1.923, 2.72, 3.846], [-1.923, 8.159, 3.846], [-1.912, 1.334, 5.725], [1.922, 6.804, 5.807], [1.912, 1.371, 5.774], [-1.931, 6.795, 5.781], [-0.002, 5.445, 5.819], [-3.861, 5.453, 5.739], [3.846, 5.438, 5.76], [0.006, -0.018, 5.78], [-3.85, 4.04, 7.594], [-1.905, 2.709, 7.601], [1.907, 2.781, 7.676], [-0.0, 9.48, 7.694], [3.846, 4.108, 7.7], [-1.938, 8.147, 7.713], [1.913, 8.144, 7.76], [-0.038, 4.103, 7.787], [-3.918, 5.386, 9.499], [-1.853, 1.382, 9.51], [1.914, 1.472, 9.588], [3.861, 5.561, 9.551], [-7.624, 5.421, 9.577], [-1.709, 7.044, 9.771], [2.008, 7.036, 9.878], [-0.304, 4.766, 10.083], [-3.905, 3.099, 11.019], [-1.451, 3.006, 11.178], [-5.581, 5.192, 11.311], [-2.501, 5.324, 11.318], [0.115, 6.68, 11.32], [1.008, 2.605, 11.564], [3.906, 4.525, 11.605], [-2.094, 8.127, 11.792], [-0.149, 10.122, 11.882], [1.631, 8.302, 12.176], [1.653, 4.952, 12.318], [-4.396, 7.4, 12.337], [3.846, 6.66, 13.007], [-4.119, 4.755, 13.138], [5.67, 4.792, 13.266], [-2.264, 3.063, 13.381], [-0.693, 5.17, 13.42], [-0.223, 1.282, 13.529], [-0.574, 8.049, 13.678], [1.256, 9.936, 14.004], [1.52, 6.635, 13.998], [1.226, 3.34, 14.098], [3.287, 4.782, 14.713], [-4.718, 6.672, 14.683], [3.248, 8.397, 14.884], [-2.753, 8.368, 15.066], [-2.71, 4.939, 15.215], [5.113, 6.594, 15.228], [-0.854, 3.127, 15.545], [-0.819, 10.153, 15.583], [-0.802, 6.625, 15.674], [0.914, 1.2, 15.992], [1.019, 8.362, 16.111], [1.007, 4.931, 16.107], [2.82, 6.597, 16.611], [-4.954, 4.839, 16.575], [2.731, 3.042, 16.52], [-3.053, 6.696, 17.043], [4.721, 4.777, 17.105], [-2.977, 3.006, 17.115], [-1.325, 4.865, 17.514], [-1.28, 8.422, 17.522], [-1.264, 1.184, 17.494], [0.414, 6.628, 18.068], [0.414, 10.239, 17.904], [0.396, 3.048, 17.857], [2.323, 4.813, 18.441], [2.329, 8.438, 18.43], [-5.43, 6.666, 18.39], [4.128, 6.618, 18.899], [-3.641, 4.836, 18.882], [4.056, 3.02, 18.921], [-1.81, 6.642, 19.379], [5.992, 4.838, 19.424], [-1.697, 2.991, 19.412], [0.134, 1.206, 19.894], [0.102, 4.776, 19.858], [0.109, 8.482, 19.872], [1.918, 6.631, 20.313], [-5.846, 4.801, 20.306], [1.852, 3.04, 20.313], [-4.008, 6.622, 20.772], [3.815, 4.859, 20.83], [-3.884, 2.99, 20.773], [-2.231, 4.83, 21.227], [-2.235, 8.434, 21.243], [5.546, 6.64, 21.343], [-0.462, 6.622, 21.61], [-0.518, 10.181, 21.822], [-0.514, 3.097, 21.83]]}, "structure_relaxed_in_r2scan": {"lattice_angstrom": [[7.693, 5.44, 0.0], [-7.693, 5.44, 0.0], [4.358, -0.516, 38.293]], "species": ["Zn", "Zn", "Zn", "Zn", "Zn", "Zn", "Zn", "Zn", "Zn", "Zn", "Zn", "Zn", "Zn", "Zn", "Zn", "Ru", "Ru", "Zn", "Zn", "Ru", "Zn", "Ru", "Ru", "Si", "Ru", "Si", "Si", "Si", "Si", "Ru", "Si", "Si", "Si", "Si", "Si", "Si", "Si", "Si", "Si", "Si", "Si", "Si", "Si", "Si", "Si", "Si", "Si", "Si", "Si", "Si", "Si", "Si", "Si", "Si", "Si", "Si", "Si", "Si", "Si", "Si", "Si", "Si", "Si", "Si", "Si", "Si", "Si", "Si", "Si", "Si", "Si", "Si", "Si", "Si", "Si", "Si", "Si", "Si", "Si", "Si", "Si", "Si", "Si", "Si", "Si", "Si", "Si", "Si", "Si", "Si", "Si", "Si", "Si", "Si", "Si", "Si", "Si", "Si", "Si", "Si", "Si", "Si", "Si", "Si", "Si", "Si", "Si", "Si", "Si", "Si", "Si", "Si", "Si", "Si", "Si", "Si", "Si", "Si", "Si", "Si", "Si", "Zn", "Si", "Ru", "Ru", "Ru", "Zn", "Si", "Si", "Si", "Si", "Si", "Zn", "Si", "Si", "Ru", "Ru", "Zn", "Zn", "Zn", "Ru", "Ru", "Ru", "Zn", "Zn", "Zn", "Zn", "Zn", "Zn", "Zn", "Zn", "Zn", "Zn", "Zn", "Zn", "Zn", "Zn", "Zn", "Ru", "Ru", "Ru", "Zn", "Zn", "Zn", "Ru", "Ru", "Ru", "Zn", "Zn", "Zn", "Zn", "Zn", "Zn", "Zn", "Zn", "Zn", "Zn", "Zn", "Zn", "Zn", "Zn", "Zn", "Ru", "Ru", "Ru", "Zn", "Zn", "Zn", "Ru", "Ru", "Ru"], "cartesian_positions_angstrom": [[4.702, 7.207, -16.126], [-2.939, 5.403, -16.138], [4.793, 3.532, -16.159], [-1.225, 3.663, -15.596], [6.525, 5.302, -15.64], [-1.117, 7.192, -15.565], [0.698, 1.759, -15.278], [0.622, 9.036, -15.11], [0.626, 5.286, -15.019], [2.656, 3.369, -14.672], [-5.076, 5.59, -14.643], [2.519, 7.171, -14.536], [4.394, 5.427, -14.284], [-3.152, 7.15, -14.243], [-3.449, 3.537, -14.147], [-1.496, 1.791, -13.965], [-1.314, 9.099, -13.253], [0.246, 7.064, -13.032], [0.533, 3.049, -13.113], [-1.591, 4.982, -13.031], [0.406, 0.439, -13.109], [1.902, 9.252, -12.94], [2.044, 5.112, -12.877], [4.17, 3.847, -12.382], [-4.845, 7.296, -12.258], [-3.894, 4.985, -11.957], [-2.244, 7.132, -11.924], [-1.715, 2.824, -11.9], [2.616, 7.331, -11.705], [4.649, 6.134, -11.717], [0.137, 9.517, -11.49], [0.083, 4.813, -11.415], [2.145, 3.621, -10.857], [-1.82, 1.451, -9.836], [-5.669, 6.778, -9.806], [3.538, 5.217, -9.755], [-3.834, 5.353, -9.594], [-7.651, 5.469, -9.584], [-2.043, 6.835, -9.562], [1.871, 6.849, -9.49], [-0.093, 5.633, -9.298], [1.953, 2.689, -7.773], [-1.948, 2.661, -7.773], [-1.937, 8.231, -7.692], [0.009, 9.56, -7.65], [3.85, 4.116, -7.694], [-3.829, 4.051, -7.662], [1.93, 8.206, -7.622], [-0.003, 4.011, -7.646], [1.903, 6.79, -5.751], [-1.917, 6.815, -5.788], [-1.931, 1.355, -5.79], [1.935, 1.366, -5.798], [-3.83, 5.447, -5.769], [0.002, 0.023, -5.742], [-0.014, 5.419, -5.756], [3.832, 5.45, -5.764], [-3.846, 4.08, -3.846], [0.0, 9.519, -3.846], [0.0, 4.08, -3.846], [3.846, 4.08, -3.846], [-1.923, 8.159, -3.846], [1.923, 2.72, -3.846], [1.923, 8.159, -3.846], [-1.923, 2.72, -3.846], [-1.923, 6.8, -1.923], [1.923, 1.36, -1.923], [1.923, 6.8, -1.923], [-1.923, 1.36, -1.923], [-7.693, 5.44, -1.923], [3.846, 5.44, -1.923], [-3.846, 5.44, -1.923], [0.0, 5.44, -1.923], [0.0, 9.519, 0.0], [3.846, 4.08, 0.0], [-3.846, 4.08, 0.0], [0.0, 4.08, 0.0], [1.923, 2.72, 0.0], [-1.923, 2.72, 0.0], [-1.923, 8.159, 0.0], [1.923, 8.159, 0.0], [1.923, 1.36, 1.923], [-1.923, 1.36, 1.923], [-1.923, 6.8, 1.923], [1.923, 6.8, 1.923], [3.846, 5.44, 1.923], [0.0, 5.44, 1.923], [-7.693, 5.44, 1.923], [-3.846, 5.44, 1.923], [3.846, 4.08, 3.846], [0.0, 4.08, 3.846], [0.0, 9.519, 3.846], [-3.846, 4.08, 3.846], [-1.923, 2.72, 3.846], [1.923, 8.159, 3.846], [1.923, 2.72, 3.846], [-1.923, 8.159, 3.846], [-1.915, 1.328, 5.723], [1.921, 6.796, 5.8], [1.911, 1.367, 5.778], [-1.936, 6.793, 5.773], [-0.009, 5.454, 5.798], [-3.859, 5.445, 5.744], [3.848, 5.431, 5.759], [0.004, -0.02, 5.777], [-3.852, 4.035, 7.61], [-1.91, 2.698, 7.6], [1.894, 2.819, 7.65], [0.004, 9.47, 7.687], [3.863, 4.089, 7.692], [-1.926, 8.118, 7.723], [1.915, 8.129, 7.757], [-0.06, 4.124, 7.759], [-3.948, 5.387, 9.494], [-1.85, 1.376, 9.52], [1.934, 1.45, 9.512], [3.871, 5.549, 9.529], [-7.632, 5.406, 9.568], [-1.673, 7.045, 9.803], [2.028, 7.03, 9.881], [-0.304, 4.771, 10.054], [-3.97, 3.165, 10.962], [-1.484, 3.022, 11.153], [-5.64, 5.309, 11.311], [-2.49, 5.29, 11.284], [0.156, 6.646, 11.346], [1.008, 2.578, 11.561], [3.921, 4.543, 11.602], [-2.135, 8.185, 11.76], [-0.145, 10.194, 11.888], [1.595, 8.348, 12.142], [1.694, 4.984, 12.346], [-4.373, 7.393, 12.359], [3.857, 6.683, 13.012], [-4.126, 4.815, 13.138], [5.677, 4.896, 13.261], [-2.268, 3.073, 13.356], [-0.666, 5.167, 13.403], [-0.12, 1.306, 13.559], [-0.593, 8.064, 13.622], [1.248, 9.903, 13.987], [1.546, 6.692, 13.982], [1.259, 3.406, 14.09], [3.293, 4.834, 14.755], [-4.681, 6.718, 14.702], [3.251, 8.438, 14.889], [-2.736, 8.433, 15.064], [-2.713, 4.964, 15.196], [5.123, 6.646, 15.241], [-0.828, 3.171, 15.536], [-0.792, 10.188, 15.576], [-0.775, 6.659, 15.655], [0.94, 1.244, 16.02], [1.042, 8.396, 16.136], [1.037, 4.966, 16.131], [2.843, 6.646, 16.652], [-4.937, 4.877, 16.629], [2.75, 3.063, 16.557], [-3.015, 6.718, 17.008], [4.726, 4.813, 17.086], [-2.963, 3.071, 17.101], [-1.299, 4.897, 17.523], [-1.268, 8.471, 17.519], [-1.282, 1.224, 17.494], [0.414, 6.675, 18.057], [0.415, 10.31, 17.913], [0.39, 3.052, 17.884], [2.32, 4.838, 18.452], [2.337, 8.486, 18.459], [-5.405, 6.701, 18.417], [4.124, 6.645, 18.911], [-3.623, 4.888, 18.919], [4.065, 3.052, 18.916], [-1.805, 6.688, 19.376], [5.98, 4.869, 19.423], [-1.704, 3.025, 19.418], [0.131, 1.231, 19.901], [0.106, 4.81, 19.863], [0.128, 8.54, 19.868], [1.923, 6.659, 20.313], [-5.802, 4.863, 20.335], [1.868, 3.062, 20.338], [-3.963, 6.704, 20.844], [3.809, 4.866, 20.87], [-3.871, 3.01, 20.8], [-2.21, 4.859, 21.253], [-2.202, 8.495, 21.269], [5.531, 6.657, 21.353], [-0.456, 6.68, 21.602], [-0.499, 10.251, 21.819], [-0.504, 3.078, 21.825]]}}], "notes_on_the_results": {"notes": ["in 2 of its 3 cells the two crystals have mixed, so the interface isn't abrupt: the barrier there is that of the mixed layer found, and not of the contact's own crystal and face, and the interface energy includes the heat of that reaction, as far as this thin cell and short search let it go", "the search could add or remove atoms at the chemical potentials given, as if from a reservoir, and the interface energy includes what that gained; had the two crystals been their only source, with pure elements left over, the same cells would give 0.68 J/m², or less if those elements reacted in turn"]}, "run_times": ["structure search with the learned potential PET-MAD, 3 runs (191 to 192 atoms): 1,094 to 1,615 s each on 16 vCPUs (AMD EPYC).", "r²SCAN relaxation in our DFT code, 3 runs (191 to 192 atoms): 395 to 757 s each on 16 vCPUs (AMD EPYC).", "r²SCAN single point in our DFT code (191 atoms): 418 s on 60 vCPUs (AMD EPYC).", "r²SCAN single point in our DFT code (192 atoms): 256 s on 16 vCPUs (AMD EPYC).", "r²SCAN single point in our DFT code (191 atoms): 148 s on 60 vCPUs (AMD EPYC)."]}